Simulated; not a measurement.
{"formula": "WMo2Te2S4", "space_group": "P3m1", "property": "plasma frequency and Fermi velocity", "method": {"name": "r²SCAN+rVV10", "program": "The DFT code and BoltzTraP2 26.3.1", "known_error": "In our tests on 28 metals, its plasma frequencies missed the measured ones by 13% in the median and were mostly too high, most of all in the magnets Fe and FeSn, at 1.7 and 2.6 times the measured."}, "notes": ["BoltzTraP2 interpolated the bands from 355 irreducible k-points. The sums over the Fermi surface are at 300 K, without spin–orbit coupling. The plasma frequency is Drude's, unscreened. All electrons are taken to have one mean free path λ, which isn't calculated. Correlations that make electrons heavier are left out."], "caution": "Some of these results are doubtful; see the notes after them.", "values": {"plasma_frequency_eV": 0.51, "rms_fermi_velocity_1e5_m_per_s": 1.8, "resistivity_times_mean_free_path_1e-16_ohm_m2": 374, "lowest_plasma_frequency_eV": 0.0, "highest_plasma_frequency_eV": 0.63, "resistivity_times_mean_free_path_along_best_axis_1e-16_ohm_m2": 249, "resistivity_times_mean_free_path_along_worst_axis_1e-16_ohm_m2": null}, "structure": {"cell": {"a": 3.279, "c": 20.248}, "sites": [["W", "1a", 0, 0, 0], ["Mo", "1b", "1/3", "2/3", 0.3036], ["Mo", "1b", "1/3", "2/3", 0.6661], ["Te", "1a", 0, 0, 0.5722], ["Te", "1a", 0, 0, 0.7601], ["S", "1a", 0, 0, 0.2284], ["S", "1a", 0, 0, 0.3787], ["S", "1b", "1/3", "2/3", 0.0754], ["S", "1b", "1/3", "2/3", 0.9245]], "relaxed_in": "r²SCAN+rVV10", "starting_structure": "a calculated one from the Alexandria database"}, "ground_state": {"method": "r²SCAN+rVV10", "program": "dft", "energy_above_hull_meV_per_atom": 86, "magnetic_order": "none"}, "notes_on_the_results": {"notes": ["The plasma frequency is 0.63 eV in the ab plane and 0.00 along c, with a root mean square of 0.51. On their own k-mesh, these sums have 0.065 states per eV and atom at the Fermi level.", "The resistivity times λ is 249 × 10⁻¹⁶ Ω m² in the ab plane and over 100000 along c, with a harmonic mean of 374. A product of over 999 isn't given as a value, since it is only rough, and the k-mesh's noise can make it far too low.", "A plasma frequency under 0.2 eV may be mostly the k-mesh's noise.", "In this method it has few carriers, whose number rests on a slight overlap of the bands, so these figures are only rough.", "The remaining notes are on the crystal's structure and ground state.", "The ground state's bands, in r²SCAN+rVV10, touch or overlap only slightly, and that functional can close a real gap."]}, "run_times": {"this_property": ["r²SCAN+rVV10 single point with band energies, 5 runs (9 atoms, 288 k-points): from 10 s (bands at 54 k-points) to 22 s (bands at 320 k-points) on 16 vCPUs (AMD EPYC), summing to 78 s.", "BoltzTraP2, band interpolation and Boltzmann transport, 3 runs (9 atoms, 3 bands): from 3 s (54 irreducible k-points) to 4 s (355 irreducible k-points) on 4 vCPUs (AMD EPYC), summing to 10 s.", "Together these used 21 vCPU-minutes."]}}